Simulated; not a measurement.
{"formula": "BiVO4", "space_group": "I4_1/a", "property": "point defect", "of": {"defect": "O vacancy"}, "method": {"name": "r²SCAN supercell at one k-point, searched from several starting structures in PBEsol, corrected for its size, and set against HSE06's band edges", "program": "VASP 6.6.1, with our DFT code for the band edges and the permittivity, and pydefect 0.10.1 for the correction", "known_error": "Seven anion vacancies' levels were 0.6 eV from measured ones on average; formation energies were 0.5 eV off for Schottky and Frenkel pairs, nearly all in halides, and a like calculation of neutral oxygen vacancies was 0.8 eV off."}, "notes": ["Only the nearest neighbours are listed, so longer bonds may be left out. In such a compound of Bi and V, HSE06's gap may be too wide as well as too narrow, and the levels' depths err with it. The edges' error also passes into the formation energies of charged states, and of those with a shallow or localised carrier.", "The remaining notes are on the crystal's structure and ground state.", "With spin–orbit coupling a gap in r²SCAN is usually too narrow, so it needn't be nearer the real one than the gap without."], "caution": "Some of these results are doubtful; see the notes after them.", "values": {"host_band_gap_eV": 3.29, "stable_charges": [2, 1, 0], "further_charges_may_be_stable": true, "transition_levels": [{"charges": "+2/+1", "above_valence_band_eV": 2.5, "below_conduction_band_eV": 0.79}, {"charges": "+1/0", "above_valence_band_eV": null, "below_conduction_band_eV": null}], "formation_energy_with_fermi_level_at_valence_band_top_eV": {"+2": -3.76, "+1": -1.27, "0": null}, "formation_energy_with_fermi_level_in_mid_gap_eV": -0.48, "growth_for_these_energies": {"favours_the_defect": "most", "chemical_potentials_from_elements_at_0_K_eV": {"O": -2.37}, "in_equilibrium_with": ["elemental Bi", "solid V₅O₉"]}, "opposite_growth": {"chemical_potentials_from_elements_at_0_K_eV": {"O": -1.1}, "in_equilibrium_with": ["O₂ gas at 1000 K and 1 bar"], "adds_to_formation_energy_eV": 1.27}, "unpaired_electrons": {"+2": 0, "+1": 1}, "capture_of_a_carrier": {"charge_before": 1, "captures": "hole", "zero_phonon_line_eV": 2.5, "relaxation_energy_eV": 0.89, "mean_phonon_energy_meV": 75, "huang_rhys_factor": 12.0, "classical_barrier_to_nonradiative_capture_eV": 0.72, "emission_peak_if_radiative_eV": 1.6, "emission_width_at_300_K_eV": 0.64}}, "structure": {"origin_choice": 2, "cell": {"a": 5.121, "c": 11.621}, "sites": [["Bi", "4a", 0, 0.25, 0.125], ["V", "4b", 0, 0.25, 0.625], ["O", "16f", 0.1391, 0.0011, 0.7037]], "relaxed_in": "r²SCAN", "starting_structure": "a calculated one from the Materials Project"}, "ground_state": {"method": "r²SCAN", "program": "our DFT code", "energy_above_hull_meV_per_atom": 0, "magnetic_order": "none"}, "notes_on_the_results": {"notes": ["Charges from +2 to 0 were calculated, in a supercell of 60 atoms whose images lie 10.0 Å apart. There, at one mean-value k-point, away from Γ, VASP relaxed seven defect structures with PBEsol, and then, with r²SCAN, the best at each charge that the defect held. A relaxation stops, often at its first step in the second functional, once it is predicted to gain under 4 meV more in the first or 8 meV in the second, and that gain is counted. One that runs out of steps may have up to 50 meV left. The size correction (after Kumagai and Oba) uses a static permittivity of 67 to 90 by axis. Of two sites it is on the one that is lowest at a charge of +2, by 1.18 eV in PBEsol. Its other charges were started only there, and on another site its levels may differ.", "Aligned by the mean electrostatic potential, HSE06's valence-band top lies 0.46 eV below r²SCAN's, and its conduction-band bottom 0.42 eV above r²SCAN's, whose gap is 2.41 eV with the supercell's settings. These values leave out spin–orbit coupling, which narrows the ground state's gap by 0.14 eV. Unless it is said below, a deep level stays put while those edges move, so its depth changes by that edge's shift.", "The level (+1/0) isn't given: a further electron may well be held like the one before it, but this method can't show how deeply. It isn't known whether the defect can turn negative.", "At a charge of +2, one O atom nearby moves 2.6 Å, into the empty site (so that the vacancy is then on that atom's site), and then has 1 V at 1.69 Å. At a charge of +1, with one unpaired electron and 78% of the atoms' spin on one V, one O atom nearby moves 2.7 Å, into the empty site (so that the vacancy is then on that atom's site), and then has 1 V at 1.71 Å.", "At a charge of 0 it or the atoms near it can rearrange, but the best such structure that was found misses being stable by 0.29 eV where it comes nearest: its nearest V (at first 1.72 Å away) moves about 0.05 Å inwards.", "At a charge of +1 the defect can capture a hole from the valence-band top, which frees 2.50 eV. The atoms then move, by 2.7 amu^½ Å in mass-weighted distance, and give 0.89 eV to phonons, so the emission peaks at 1.60 eV. Of that relaxation, 0.23 eV is the correction for the cell's size, mostly for the ions' polarisation beyond it. The motion and its forces are only those within the cell. By the forces that set off that motion, the phonons' mean energy is 75 meV, and so the Huang–Rhys factor is 12. That makes the band 0.61 eV wide at half its height in the cold, and 0.64 eV at 300 K. The two states' parabolas cross 0.72 eV up, which is the classical barrier to capture without light. Any error in HSE06's gap passes into these energies. Stiff modes rule the phonons' mean energy, so the Huang–Rhys factor is a lower bound. In our tests in GaN, this method's emission peaks were 0.15 to 0.9 eV too low.", "These further numbers aren't settled. By r²SCAN's own states, at +2, +1 and 0, (+1/0) lies 0.29 eV inside the conduction band.", "These numbers aren't settled, and are only for information. With the Fermi level at the valence-band top, the formation energy came out at 2.02 eV or less at a charge of 0. A bound isn't a run's energy, but that of the next charge with a weakly bound carrier added.", "O₂ is taken as no richer than at 1000 K and 1 bar, and all else is at 0 K. With the Fermi level less than 1.88 eV above the valence-band top its energy is below zero, so it would form until it had pushed the Fermi level back.", "The remaining notes are on the crystal's structure and ground state.", "The crystal's relaxation began in space group C2/c with 12 atoms in the primitive cell, and ended within 0.03 Å of the higher symmetry of space group I4_1/a.", "Without spin–orbit coupling, a wide gap in r²SCAN of an oxide of Bi is typically within about 10% of the measured edge of absorption."]}, "run_times": {"this_property": ["Our DFT code, r²SCAN single point, 2 runs (12 atoms): 6 s (75 k-points) and 16 s (256 k-points) on 4 vCPUs (AMD EPYC).", "Our DFT code, r²SCAN single point with band energies (12 atoms, 75 k-points, bands at 125 k-points): 9 s on 16 vCPUs (AMD EPYC).", "Our DFT code, r²SCAN single point with band energies (12 atoms, 128 k-points, bands at 4 k-points): 12 s on 4 vCPUs (AMD EPYC).", "Our DFT code, HSE06 single point with band energies (12 atoms, 75 k-points, bands at 7 k-points): 92 s on 16 vCPUs (AMD EPYC).", "Our DFT code, r²SCAN DFPT Γ-point phonons, permittivity and Born charges with their ground state (12 atoms, 96 k-points, further k-points of its own for the field's response): 28 s on 16 vCPUs (AMD EPYC).", "Our DFT code, r²SCAN DFPT Γ-point phonons with their ground state (12 atoms, 384 k-points): 54 s on 16 vCPUs (AMD EPYC).", "pydefect, finite-size charge corrections, 12 runs: 2 s each on 4 vCPUs (Intel Xeon), summing to 24 s.", "Its runs, timed or not, include those on the perfect crystal, and any on an element, but not those behind its hull of competing phases."]}}